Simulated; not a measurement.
{"formula": "SrMg2", "space_group": "P6_3/mmc", "property": "orbital make-up of the electronic states", "method": {"name": "r²SCAN, with Löwdin's projections of the states", "program": "our DFT code", "known_error": "In our tests on 61 crystals, our DFT code and VASP agreed within 0.05 eV on a centre and 1 point on a share nine times in ten, but another choice of orbitals often changes a share by 10 to 60% of itself, and typically moves a centre by 0.1 eV, or by 0.3 for an early metal's d and 0.7 for a metal's p."}, "notes": ["Our DFT code projects the states on free atoms' orbitals, made orthogonal by Löwdin's method, and our own script averages over energy, so counts and shares are approximate.", "Densities of states are of both spins, and are converged to about 5%, except beside narrow peaks and in dips. Those at the Fermi level are averaged over about 0.1 eV, so beside a steep edge they take in its tail.", "The empty d shell of Sr is projected on for the shares, and not for the counts.", "The d shell of Sr is wide enough to take in part of the neighbours' states, so its weight at the Fermi level can be too high."], "caution": "Some of these results are doubtful; see the notes after them.", "values": {"states_at_the_fermi_level_per_eV_per_atom": 0.67, "mean_states_per_eV_per_atom_in_ranges_from_the_fermi_level": {"−1.5 to 0 eV": 0.57, "−0.3 to 0 eV": 0.79, "0 to 0.3 eV": 0.6, "0 to 1.5 eV": 0.69}, "shares_at_the_fermi_level_percent": {"Sr 4d": 49, "the rest": 51}, "states_at_the_fermi_level_per_eV_per_atom_of_its_element": {"Sr 4d": 0.97}}, "structure": {"cell": {"a": 6.462, "c": 10.423}, "sites": [["Sr", "4f", "1/3", "2/3", 0.0605], ["Mg", "2a", 0, 0, 0], ["Mg", "6h", 0.8341, 0.6682, 0.25]], "relaxed_in": "r²SCAN", "starting_structure": "a calculated one from the Materials Project"}, "ground_state": {"method": "r²SCAN", "program": "our DFT code", "energy_above_hull_meV_per_atom": 0, "magnetic_order": "none"}, "notes_on_the_results": {"notes": ["This analysis names no shell of its elements.", "Within 1.5 eV of the Fermi level the density of states, per eV and atom and averaged over about 0.1 eV, is highest (0.84) at −0.15 eV. Within 1.5 eV of the Fermi level it is lowest (0.37) at −1.10 eV.", "The rest of the states lies in shells that aren't named, such as most elements' outer s, or in no orbital, as between the atoms. At the Fermi level it is so large that the named shells are a poor description. Most metals' empty p shells aren't projected on, so their neighbours' counts and shares take in part of that weight."]}, "run_times": {"this_property": ["Our DFT code, r²SCAN single point with density of states (12 atoms, 196 k-points, 1,008-point k-mesh for the density of states): 13 s on 16 vCPUs (AMD EPYC)."]}}